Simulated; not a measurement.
{"formula": "La3RuPt2", "space_group": "P4/mmm", "property": "optical response and colour of a metal", "method": {"name": "r²SCAN", "program": "dft", "known_error": "In our tests on 21 metals, its reflectance near 633 nm missed the measured one by 4 percentage points in the median, but by 19 to 28 in copper, TiN and AuAl₂, and in an earlier test by 38 in VN."}, "notes": ["The spectrum is that of independent particles, without local fields or spin–orbit coupling. The free electrons' damping isn't calculated, but taken as 0.1 eV. The transitions between bands are smeared by 0.1 eV, and their lifetimes, which would smooth peaks and dips, are left out.", "A reflectance is a flat surface's at normal incidence, and the colour is that of its mirror reflection in daylight. They and ε are means over polarisations. The film is free-standing and has that mean ε, and the sunlight is AM1.5G. The sphere is far smaller than the wavelength, and a value for a range is a mean over photon energy.", "r²SCAN misplaces the f levels of La, so the transitions from or to them are unreliable.", "The lowest plasmon is taken as the first energy at which ε₁ rises through zero with an ε₂ under 2, or under 5 if that zero is sharp. The strongest peak of energy loss can lie far higher. Over 8 eV ε₁ often grazes zero, so the plasmon can be many eV wide, and another zero could have counted. Its energy hasn't been tested against measurement."], "structure": {"cell": {"a": 3.594, "c": 11.019}, "sites": [["La", "1a", 0, 0, 0], ["La", "2g", 0, 0, 0.3394], ["Ru", "1d", 0.5, 0.5, 0.5], ["Pt", "2h", 0.5, 0.5, 0.1657]], "relaxed_in": "r²SCAN", "starting_structure": "a calculated one from the Alexandria database"}, "values": {"unscreened_plasma_energy_of_free_electrons_eV": 4.13, "least_unscreened_plasma_energy_over_polarisations_eV": 3.8, "polarisation_of_plasmon_and_onset": "along c", "lowest_plasmon_eV": 11.3, "interband_onset_eV": null, "reflectance_percent": {"450 nm": 49, "550 nm": 57, "633 nm": 54, "650 nm": 54}, "permittivity_at_633_nm": {"ε1": 3.5, "ε2": 23}, "interband_ε2": {"0.5 eV": 53, "0.75 eV": 37, "1 eV": 28, "1.25 eV": 24, "1.5 eV": 21, "2 eV": 23, "3 eV": 14, "5 eV": 9.8}, "colour_CIELAB": {"L*": 79, "a*": -3, "b*": 5, "C*": 6}, "sunlight_absorbed_by_an_opaque_piece_percent": 43, "daylight_through_a_10_nm_film_percent": 21, "width_of_hyperbolic_range_eV": 0.0, "absorption_of_a_small_sphere_in_water_um2_per_um3": {"400 to 700 nm": 15, "700 to 1350 nm": 5.7}, "mean_interband_ε2_from_800_to_2500_nm": 31}, "ground_state": {"method": "r²SCAN", "program": "dft", "energy_above_hull_meV_per_atom": 111, "magnetic_order": "none"}, "notes_on_the_results": {"notes": ["The free electrons' plasma energy is 4.13 eV (3.8 across c and 4.7 along c). The plasmon is given for light polarised along c, where the crystal conducts best. That polarisation's ε₁ first rises through zero at 1.55 eV, but with an ε₂ of 23 that is too damped to count as a plasmon. The lowest zero that is sharp, or has little loss, is the plasmon at 11.30 eV.", "For light polarised along c, the ε₂ of the transitions between bands is already over 1 at 0.3 eV, the lowest energy that is looked at, so no onset is given. A clear window, in which it stays under 1 just above the plasmon, is looked for only where the plasmon lies under 5 eV.", "At 633 nm, depending on the polarisation, it reflects 53% across c and 56% along c, a contrast of 4 points by the unrounded values.", "The absorption of a small sphere of it in water has no strong, clear peak between 0.5 and 5 eV, but rises to 50 μm² per μm³ by 5 eV. The sphere's plasmon needs ε₁ near −3.5 and a small ε₂.", "From 2.60 eV to 3.48 eV, ε₁ is negative for one polarisation and positive for another, and that is the widest of several such stretches. But to count as hyperbolic it has to be larger in size than ε₂ in both, and no such range is 0.05 eV wide. Within that stretch it comes nearest at 2.80 eV, where ε is −2.0 + 15i across c and 2.7 + 13i along c."]}, "run_times": {"this_property": ["r²SCAN single point with independent-particle optics (6 atoms, 432 k-points, 136 bands, k·p interpolation between the k-points): 91 s on 4 vCPUs (AMD EPYC)."]}}